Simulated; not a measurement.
{"material": "amorphous SiO₂/largely crystalline HfO₂ with an oxide layer of 75% Ti and 25% Li", "family": "dipole layers between amorphous silica and largely crystalline hafnia", "design": {"dopant": "Li", "codopant": "Ti", "share": 75}, "added_cations_1e14_per_cm2": {"Li": 1.81, "Ti": 5.44}, "method": "Learned potentials made this structure. NEP89 quenched the two films, and PET-MAD relaxed them, and then, with every mass set to 25 u, melted the middle of the stack at 5000 K, held it at 3200 K for 4.5 ps, cooled it to 1400 K in 9 ps and then to 100 K, and relaxed it. r²SCAN at 500 eV (PAW, Γ point, dipole correction) then relaxed it for up to 12 steps, towards 0.12 eV/Å. Atoms tagged 0 stayed where the potentials put them, and those tagged 2 moved as one body. The undoped stacks' and crystalline oxides' values were calculated beforehand in the DFT code, with the same PAW files. A threshold shift is the vacuum step of a blank, which is the same stack with a layer of HfO₂, less this stack's.", "check_against_measurements": "This method missed its check: for six elements, differences between mean shifts were 0.32 V off, where 0.25 was allowed and predicting no change gives 0.44. That supports a large change's direction, and not its size. The other quantities are unchecked. No measured shift was compared for Li. Measured with Ti alone, in other stacks: about +0.25 V for 1 nm of its oxide (Maeng et al., Applied Physics Letters 96, 082905, 2010).", "limits": "There is no silicon channel, gate metal or fixed charge, and the layer was put at the interface by hand. The potentials have no explicit long-range electrostatics. PET-MAD's energies favour large dipoles more than r²SCAN's do, so it probably exaggerates differences between layers. The slab's free faces can set its gap. The melt's height is fixed by an assumed volume for each oxide, which the added thickness mostly repeats.", "note": "This is one small glass. Its step scatters from glass to glass by 0.6 to 1.2 V, depending on the layer, so only the mean of many is a prediction. A state's shares are as the DFT code divides it among the atoms, and another division would give other shares.", "zero_of_the_shifts": "The blank only adds HfO₂ to HfO₂, which should shift nothing, yet its vacuum step lies 0.26 ± 0.05 V from that of the stack with no layer, for an unknown cause. So the zero of these shifts is unsure by about that much, and those from the blank were mostly more negative than the measured ones.", "threshold_shift_of_all_cells_V": {"mean": -0.454, "standard_error": 0.077, "cells": 128, "mean_from_the_stack_with_no_layer": -0.189}, "r2SCAN": {"vacuum_step_hafnia_less_silica_eV": -1.103, "slab_gap_eV": 2.898, "highest_filled_state_shares": {"O": 0.96, "Si": 0.0, "Hf": 0.04, "Ti": 0.0, "Li": 0.0}, "lowest_empty_state_shares": {"O": 0.21, "Si": 0.0, "Hf": 0.04, "Ti": 0.75, "Li": 0.0}, "threshold_shift_V": -0.755, "largest_force_left_eV_per_angstrom": 0.086, "dopants": {"Li": {"effective_coordination_number": 3.53, "oxygen_bond_angstrom": 1.998, "share_of_its_oxygens_on_Si": 0.14, "share_of_its_oxygens_on_Hf": 0.71}, "Ti": {"effective_coordination_number": 4.44, "oxygen_bond_angstrom": 1.881, "share_of_its_oxygens_on_Si": 0.24, "share_of_its_oxygens_on_Hf": 0.67}}, "Si_O_Si_bridges": 45, "oxygens_on_one_Si": 6, "O_O_bonds": 0}, "structure_from_the_learned_potentials": {"cell_angstrom": [10.5, 10.5, 29.0], "elements": "O O Si O Si O O O O O Si Si O O O O O O O Si O O Si O O O O O Si O O O O Si O Si O Si O O Si O O O Si O O O Si O Si Si Si Si Si O O O O O O O O O Si Si Si Si O Si O Si Hf O O O Hf Hf O O O O O O Hf Hf O O O O O O O O O O O O O O O Hf Hf O O Hf Hf O O Hf Hf O O O Hf O O Hf Hf Hf O Hf O O O O O Hf O O Hf Hf O Hf O O O O Hf Hf O O Hf Hf Ti O Ti Ti Li O O Ti O Li O O O O O Ti O Ti O O O", "tags": "000100110111100000111011001101010000010101100100101111111100111110000000112212212121222121111221222222112111122221221122112121122211211112121112111111111111111111111", "positions_angstrom": [[3.497, 2.172, 6.451], [4.709, 10.22, 8.778], [0.591, 2.062, 8.813], [7.467, 2.578, 9.449], [2.102, 1.363, 6.461], [1.678, 7.81, 5.353], [0.818, 2.1, 10.393], [2.979, 3.712, 10.617], [9.574, 1.588, 8.469], [8.71, 0.655, 10.761], [6.928, 4.009, 9.9], [9.364, 5.298, 11.531], [5.636, 3.812, 10.832], [1.025, 2.388, 5.796], [9.637, 4.157, 6.544], [4.038, 8.484, 6.005], [7.383, 0.137, 8.42], [5.687, 0.768, 6.611], [4.743, 8.446, 10.806], [4.246, 4.501, 11.24], [10.256, 6.0, 10.373], [10.448, 8.305, 9.086], [4.557, 1.02, 9.77], [8.031, 4.728, 10.828], [1.365, 6.654, 7.734], [8.922, 6.267, 8.165], [8.222, 7.676, 10.328], [2.323, 7.804, 10.008], [2.509, 8.99, 6.111], [8.618, 9.192, 12.446], [2.26, 10.498, 5.586], [3.19, 1.162, 10.655], [4.19, 7.248, 8.382], [8.236, 1.189, 9.288], [9.948, 6.637, 5.818], [6.011, 10.142, 7.752], [7.526, 5.428, 6.124], [3.886, 7.379, 9.954], [5.747, 3.474, 6.526], [5.277, 9.782, 12.965], [4.978, 2.168, 7.066], [5.963, 5.234, 17.563], [10.097, 4.105, 12.303], [4.911, 2.234, 8.709], [9.001, 5.64, 6.673], [6.585, 7.543, 12.449], [5.216, 6.1, 6.486], [1.629, 1.094, 8.01], [0.89, 3.937, 13.313], [0.963, 3.523, 8.173], [5.148, 8.277, 12.371], [9.45, 7.077, 9.44], [5.677, 0.796, 12.542], [2.218, 2.394, 11.144], [8.092, 7.75, 11.957], [4.177, 5.964, 10.62], [4.09, 7.345, 13.131], [1.78, 2.698, 12.682], [6.573, 4.87, 8.579], [2.074, 9.091, 7.664], [7.265, 1.044, 12.936], [5.693, 0.906, 10.922], [9.679, 0.836, 13.447], [2.862, 3.812, 15.033], [8.605, 0.298, 12.328], [6.244, 4.941, 6.972], [4.938, 7.596, 7.014], [1.471, 7.997, 8.659], [6.199, 8.6, 7.286], [1.042, 6.544, 6.135], [1.518, 5.007, 5.851], [0.704, 3.779, 6.571], [8.868, 7.739, 16.838], [5.046, 7.707, 19.609], [6.386, 6.411, 21.832], [9.886, 3.888, 21.642], [6.37, 9.344, 19.482], [8.136, 5.295, 22.124], [8.132, 9.175, 23.578], [9.685, 7.286, 18.691], [6.386, 3.886, 21.64], [8.125, 5.127, 19.9], [2.886, 6.41, 21.833], [4.912, 5.266, 15.169], [4.635, 5.296, 22.124], [1.134, 0.048, 22.11], [8.139, 6.736, 23.644], [8.203, 10.045, 20.027], [9.885, 1.167, 21.824], [2.93, 7.4, 17.794], [1.122, 2.752, 19.511], [8.914, 2.138, 18.712], [4.826, 2.278, 16.076], [4.633, 9.176, 23.581], [4.636, 6.735, 23.647], [3.722, 2.349, 19.072], [6.383, 9.139, 21.628], [4.634, 3.922, 23.593], [9.886, 6.413, 21.822], [4.634, 1.48, 23.638], [9.886, 9.142, 21.626], [6.386, 7.885, 23.214], [8.382, 2.58, 14.853], [4.562, 10.206, 19.984], [2.886, 9.136, 21.627], [9.851, 3.821, 19.428], [1.37, 3.575, 16.395], [9.653, 1.345, 16.11], [1.048, 10.46, 19.966], [1.135, 5.296, 22.122], [9.886, 7.883, 23.209], [1.136, 3.922, 23.594], [1.135, 1.479, 23.64], [8.136, 3.745, 16.352], [2.886, 7.885, 23.215], [2.885, 1.162, 21.822], [7.766, 6.448, 15.785], [2.895, 8.829, 16.229], [9.886, 2.629, 23.222], [6.385, 2.628, 23.22], [1.324, 7.903, 19.679], [10.071, 9.066, 19.586], [8.134, 3.922, 23.596], [2.714, 7.021, 15.29], [2.884, 3.886, 21.639], [9.105, 9.059, 15.265], [10.471, 4.557, 17.672], [4.634, 0.046, 22.108], [1.131, 6.734, 23.644], [6.385, 1.163, 21.826], [3.227, 8.608, 19.545], [2.188, 1.2, 18.757], [8.135, 1.48, 23.642], [2.941, 4.055, 19.55], [1.097, 5.214, 19.972], [7.193, 7.803, 18.352], [2.51, 4.792, 17.669], [1.134, 9.174, 23.58], [1.06, 6.424, 18.207], [8.135, 0.049, 22.109], [7.28, 1.084, 15.753], [6.544, 0.317, 17.999], [6.369, 6.05, 19.273], [2.885, 2.628, 23.218], [3.434, 5.897, 14.078], [0.218, 7.044, 16.434], [4.643, 3.312, 14.502], [10.215, 10.386, 15.063], [4.016, 5.78, 16.947], [1.378, 9.712, 15.273], [4.602, 5.158, 19.984], [5.599, 0.709, 16.402], [1.715, 1.787, 16.946], [0.815, 6.808, 14.668], [4.764, 1.847, 13.329], [6.652, 3.598, 14.385], [1.591, 5.408, 13.443], [9.409, 9.79, 17.75], [4.18, 4.5, 12.845], [6.781, 4.975, 15.914], [2.821, 9.885, 17.983], [8.437, 0.881, 17.576], [0.092, 3.492, 14.696], [8.974, 6.517, 12.564], [4.634, 9.752, 15.894]]}, "structure_after_r2SCAN": {"cell_angstrom": [10.5, 10.5, 29.0], "elements": "O O Si O Si O O O O O Si Si O O O O O O O Si O O Si O O O O O Si O O O O Si O Si O Si O O Si O O O Si O O O Si O Si Si Si Si Si O O O O O O O O O Si Si Si Si O Si O Si Hf O O O Hf Hf O O O O O O Hf Hf O O O O O O O O O O O O O O O Hf Hf O O Hf Hf O O Hf Hf O O O Hf O O Hf Hf Hf O Hf O O O O O Hf O O Hf Hf O Hf O O O O Hf Hf O O Hf Hf Ti O Ti Ti Li O O Ti O Li O O O O O Ti O Ti O O O", "tags": "000100110111100000111011001101010000010101100100101111111100111110000000112212212121222121111221222222112111122221221122112121122211211112121112111111111111111111111", "positions_angstrom": [[3.497, 2.172, 6.451], [4.709, 10.22, 8.778], [0.591, 2.062, 8.813], [7.465, 2.573, 9.447], [2.102, 1.363, 6.461], [1.678, 7.81, 5.353], [0.827, 2.093, 10.389], [2.98, 3.693, 10.63], [9.574, 1.588, 8.469], [8.716, 0.635, 10.755], [6.932, 4.004, 9.898], [9.382, 5.274, 11.526], [5.639, 3.808, 10.822], [1.025, 2.388, 5.796], [9.637, 4.157, 6.544], [4.038, 8.484, 6.005], [7.383, 0.137, 8.42], [5.687, 0.768, 6.611], [4.746, 8.41, 10.817], [4.249, 4.484, 11.247], [10.266, 5.983, 10.366], [10.448, 8.305, 9.086], [4.57, 1.016, 9.773], [8.047, 4.703, 10.828], [1.365, 6.654, 7.734], [8.922, 6.267, 8.165], [8.224, 7.649, 10.326], [2.323, 7.804, 10.006], [2.509, 8.99, 6.111], [8.627, 9.154, 12.442], [2.26, 10.498, 5.586], [3.199, 1.143, 10.652], [4.19, 7.248, 8.382], [8.236, 1.189, 9.288], [9.948, 6.637, 5.818], [6.011, 10.142, 7.752], [7.526, 5.428, 6.124], [3.881, 7.362, 9.956], [5.747, 3.474, 6.526], [5.298, 9.74, 12.961], [4.978, 2.168, 7.066], [6.057, 5.128, 17.586], [10.123, 4.09, 12.308], [4.911, 2.234, 8.709], [9.001, 5.64, 6.673], [6.593, 7.496, 12.439], [5.216, 6.1, 6.486], [1.629, 1.094, 8.01], [0.904, 3.884, 13.323], [0.963, 3.523, 8.173], [5.155, 8.231, 12.382], [9.458, 7.068, 9.44], [5.701, 0.752, 12.542], [2.227, 2.368, 11.146], [8.096, 7.715, 11.953], [4.154, 5.941, 10.616], [4.111, 7.304, 13.161], [1.794, 2.649, 12.688], [6.573, 4.87, 8.579], [2.074, 9.091, 7.664], [7.288, 0.997, 12.942], [5.706, 0.886, 10.922], [9.715, 0.782, 13.43], [2.948, 3.759, 15.064], [8.627, 0.26, 12.321], [6.244, 4.941, 6.972], [4.938, 7.596, 7.014], [1.471, 7.997, 8.659], [6.199, 8.6, 7.286], [1.042, 6.544, 6.135], [1.518, 5.007, 5.851], [0.704, 3.779, 6.571], [8.962, 7.643, 16.872], [5.126, 7.561, 19.64], [6.486, 6.233, 21.868], [9.986, 3.71, 21.678], [6.464, 9.202, 19.519], [8.235, 5.117, 22.16], [8.231, 8.996, 23.614], [9.776, 7.162, 18.721], [6.486, 3.708, 21.676], [8.219, 4.978, 19.934], [2.985, 6.232, 21.869], [4.983, 5.196, 15.186], [4.735, 5.118, 22.16], [1.234, -0.13, 22.146], [8.238, 6.558, 23.68], [8.298, 9.894, 20.064], [9.984, 0.989, 21.86], [3.026, 7.295, 17.807], [1.199, 2.609, 19.564], [9.002, 2.021, 18.703], [4.895, 2.179, 16.078], [4.733, 8.997, 23.618], [4.735, 6.557, 23.683], [3.787, 2.203, 19.059], [6.482, 8.961, 21.664], [4.733, 3.744, 23.629], [9.985, 6.235, 21.858], [4.733, 1.302, 23.674], [9.985, 8.964, 21.662], [6.486, 7.707, 23.25], [8.428, 2.483, 14.868], [4.656, 10.06, 20.009], [2.985, 8.958, 21.664], [9.938, 3.696, 19.46], [1.441, 3.494, 16.41], [9.697, 1.221, 16.101], [1.156, 10.3, 19.993], [1.234, 5.118, 22.159], [9.985, 7.705, 23.245], [1.236, 3.744, 23.631], [1.234, 1.301, 23.677], [8.226, 3.681, 16.346], [2.985, 7.707, 23.251], [2.984, 0.984, 21.858], [7.827, 6.386, 15.803], [2.98, 8.742, 16.249], [9.985, 2.451, 23.258], [6.484, 2.45, 23.256], [1.42, 7.759, 19.708], [10.164, 8.925, 19.629], [8.234, 3.743, 23.632], [2.768, 6.932, 15.326], [2.983, 3.708, 21.675], [9.193, 8.984, 15.293], [10.555, 4.432, 17.702], [4.733, -0.132, 22.144], [1.23, 6.556, 23.68], [6.484, 0.985, 21.862], [3.315, 8.485, 19.567], [2.234, 1.082, 18.76], [8.234, 1.302, 23.678], [3.026, 3.905, 19.58], [1.183, 5.073, 20.002], [7.289, 7.665, 18.4], [2.598, 4.675, 17.707], [1.233, 8.996, 23.616], [1.153, 6.308, 18.236], [8.234, -0.129, 22.145], [7.327, 1.0, 15.788], [6.644, 0.168, 18.023], [6.452, 5.905, 19.316], [2.985, 2.45, 23.254], [3.5, 5.818, 14.117], [0.292, 6.929, 16.462], [4.714, 3.231, 14.533], [10.298, 10.301, 15.036], [4.104, 5.673, 16.99], [1.458, 9.619, 15.297], [4.699, 4.992, 20.011], [5.663, 0.607, 16.455], [1.751, 1.706, 16.955], [0.913, 6.754, 14.701], [4.787, 1.8, 13.325], [6.708, 3.515, 14.409], [1.633, 5.332, 13.494], [9.503, 9.665, 17.789], [4.221, 4.464, 12.852], [6.862, 4.901, 15.933], [2.895, 9.78, 17.992], [8.521, 0.742, 17.592], [0.146, 3.397, 14.708], [8.985, 6.488, 12.558], [4.728, 9.649, 15.909]]}, "run_times": ["melt and quench of 2 cells with the learned potential PET-MAD, 64 runs (165 atoms): 2,270 to 5,485 s each on 4 vCPUs (AMD EPYC, Intel Xeon).", "r²SCAN relaxation, 128 runs (165 atoms): 124 to 843 s each on 16 vCPUs (AMD EPYC, Intel Xeon).", "HSE06 single point, 4 runs (165 atoms): 485 to 1,230 s each on 16 vCPUs (AMD EPYC, Intel Xeon)."]}